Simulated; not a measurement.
{"formula": "TlH2I", "space_group": "Pmmn", "property": "relaxed structure and formation energy", "method": {"name": "r²SCAN+rVV10", "program": "our DFT code", "known_error": "On layered crystals in our tests, it missed measured formation enthalpies by 0.08 eV per atom and volumes by 1.9% on average. Its competing phases and elements may have used any of our builds. Put on one zero, their energies agreed within 0.13 meV per atom in nine of ten, but about one magnetic run in fifty ended in another state."}, "notes": ["A learned potential took the relaxation's first steps, and DFT finished it. No distortion of lower symmetry was looked for, except any that an order of spins or orbitals brings, so the crystal may be unstable against one.", "The values with spin–orbit coupling rest on a further run, with no atom moved. All the others leave it out. In our tests on six compounds, our DFT code and VASP differed by 0.01 eV per atom on average in the coupling's effect on the formation energy.", "The hull is built from a list of measured and predicted phases of these elements, in the same method. Most of those were relaxed by a learned potential and then loosely by DFT, which in a few left the potential's cell as it was.", "Without spin–orbit coupling, which lowers free atoms of Tl, Pb, Bi and Po, the cohesive energy is too high.", "The formation energy leaves out zero-point energy, which matters with so much hydrogen.", "The formation energy is relative to hcp Tl, H₂ molecules and solid I₂.", "Our list of phases has no other structure of this formula, so none was compared.", "Without spin–orbit coupling, the gap in r²SCAN+rVV10 of a halide of Tl or Pb is typically about 10% too narrow.", "With spin–orbit coupling a gap in r²SCAN+rVV10 is usually too narrow, so it needn't be nearer the real one than the gap without."], "values": {"formation_energy_eV_per_atom": -0.335, "energy_above_hull_meV_per_atom": 29, "cohesive_energy_eV_per_atom": 2.45, "band_gap_eV": 3.23, "gap_is_direct": false, "least_direct_gap_eV": 3.27, "density_g_per_cm3": 5.57, "volume_Å3_per_atom": 24.86, "magnetic_order": "none", "formation_energy_with_spin_orbit_eV_per_atom": -0.293, "band_gap_with_spin_orbit_eV": 2.73, "least_direct_gap_with_spin_orbit_eV": 2.75, "dimensions_of_bonding": 2, "is_polar": false, "nearest_neighbours_Å": {"H–H": 0.75, "Tl–H": 3.2, "Tl–I": 3.27}, "neighbours": {"Tl": "6 H (2 at 3.20 and 4 at 3.35 Å) and 5 I (1 at 3.27 and 4 at 3.47 Å)", "H": "1 H at 0.75 Å and 1 Tl at 3.20 Å", "I": "5 Tl (1 at 3.27 and 4 at 3.47 Å)"}, "lowest_mixture_of_other_formulas": [{"formula": "H2", "space_group": "I4/mmm", "share_of_atoms": 0.5, "formation_energy_eV_per_atom": -0.004, "structure_is_from": "the Materials Project"}, {"formula": "TlI", "space_group": "Cmcm", "share_of_atoms": 0.5, "formation_energy_eV_per_atom": -0.724, "structure_is_from": "the Materials Project"}], "energy_above_that_mixture_meV_per_atom": 29}, "structure": {"origin_choice": 2, "cell": {"a": 4.874, "b": 4.888, "c": 8.348}, "sites": [["Tl", "2a", 0.25, 0.25, 0.2181], ["H", "4f", 0.6733, 0.25, 0.5105], ["I", "2a", 0.25, 0.25, 0.8268]], "relaxed_in": "r²SCAN+rVV10", "before_relaxation": {"source": "a calculated one from the Alexandria database", "space_group": "Pmmn", "origin_choice": 2, "cell": {"a": 4.906, "b": 4.961, "c": 8.925}, "sites": [["Tl", "2a", 0.25, 0.25, 0.1978], ["H", "4f", 0.6733, 0.25, 0.5167], ["I", "2a", 0.25, 0.25, 0.8271]]}}, "notes_on_the_results": {"notes": ["Through its 6 H and 5 I, Tl shares faces with 2 Tl, edges with 10 Tl, and corners with 4 Tl.", "The strongest bonds, judged by their lengths, form layers and separate H₂ groups, and the shortest contact between those is H–H at 2.98 Å. That joins two of one kind of part, and not parts of different kinds.", "No moments survive from a start with parallel spins.", "The band gap is indirect, from a point near k = (0, 0.45, 0.39) to a point near k = (0.45, 0, 0). The least direct gap lies at a point near k = (0.44, 0, 0.03). Here k is in the reciprocal axes of the conventional cell."]}, "run_times": {"relaxation_and_ground_state": ["The learned potential PET-MAD, first guess at the structure, which DFT may not use (8 atoms): 12 s on 4 vCPUs (AMD EPYC).", "Our DFT code, r²SCAN+rVV10 single point, 2 runs (8 atoms): 6 s (36 k-points) and 11 s (48 k-points, spin-polarised) on 4 vCPUs (Intel Xeon).", "Our DFT code, r²SCAN+rVV10 relaxation (8 atoms, 48 k-points, 8 steps): 28 s on 4 vCPUs (Intel Xeon).", "Our DFT code, r²SCAN+rVV10 relaxation (8 atoms, 192 k-points, 4 steps): 9 s on 16 vCPUs (Intel Xeon).", "Our DFT code, r²SCAN+rVV10 single point with band energies, 4 runs (8 atoms, 48 k-points): from 11 s (bands at 20 k-points) to 22 s (bands at 43 k-points) on 4 vCPUs (Intel Xeon), summing to 68 s.", "Our DFT code, r²SCAN+rVV10+SOC single point with band energies, 2 runs (8 atoms, 36 k-points): 5 s (with a search for the band edges over many further k-points) and 6 s (bands at 16 k-points) on 16 vCPUs (Intel Xeon).", "Together these used 14 vCPU-minutes."]}}